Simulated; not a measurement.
{"formula": "LaY", "space_group": "Pmmn", "property": "Bader charges", "method": {"name": "r²SCAN, with Bader's analysis of the density", "program": "our DFT code", "known_error": "In our tests on over 100 crystals, our DFT code's and VASP's mean charges of an element differed by 0.01 e in the median, and by about 0.3 e at most, in perchlorates, where our DFT code's match a calculation with all the electrons."}, "notes": ["A Bader charge is not an oxidation state: in a salt it's usually smaller, and in an alloy it also counts how the atoms share the space.", "Our own script averages the atoms' charges, and gives any maximum of the density on a bond between two like atoms of a non-metal or metalloid to those atoms.", "Electrons between the atoms, as in an electride, count as an atom's unless the density has a maximum there."], "caution": "The crystal's structure or ground state is in some doubt; see the notes after the results.", "structure": {"origin_choice": 2, "cell": {"a": 3.723, "b": 5.948, "c": 6.464}, "sites": [["La", "2a", 0.25, 0.25, 0.0832], ["Y", "2b", 0.25, 0.75, 0.4195]], "relaxed_in": "r²SCAN", "starting_structure": "a calculated one from the Alexandria database"}, "values": {"mean_charges_e": {"La": -0.06, "Y": 0.06}, "mean_basin_volumes_Å3": {"La": 37.5, "Y": 34.0}}, "ground_state": {"method": "r²SCAN", "program": "our DFT code", "energy_above_hull_meV_per_atom": 33, "magnetic_order": "antiferromagnetic"}, "notes_on_the_results": {"notes": ["The remaining notes are on the crystal's structure and ground state.", "Another structure of this formula, one from the Materials Project in space group R3m, lies 31 meV per atom below the crystal.", "DFT often gives a metal weak moments that the real one lacks, so this one's may not be real."]}, "run_times": {"this_property": ["Our DFT code, r²SCAN single point with Bader charges, 2 runs (8 atoms, 756 k-points, spin-polarised): 79 s to 1.9 min each on 16 vCPUs (Intel Xeon)."]}}